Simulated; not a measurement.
{"formula": "Zr2(PO4)3", "space_group": "Pbcn", "property": "orbital make-up of the electronic states", "method": {"name": "r²SCAN, with Löwdin's projections of the states", "program": "our DFT code", "known_error": "In our tests on 61 crystals, our DFT code and VASP agreed within 0.05 eV on a centre and 1 point on a share nine times in ten, but another choice of orbitals often changes a share by 10 to 60% of itself, and typically moves a centre by 0.1 eV, or by 0.3 for an early metal's d and 0.7 for a metal's p."}, "notes": ["Our DFT code projects the states on free atoms' orbitals, made orthogonal by Löwdin's method, and our own script averages over energy, so counts and shares are approximate.", "A shell's centre is the mean energy of the middle 80% of its filled states, over all its element's atoms, and its marks are the means around their 10% and 90% points. Its count includes its share of the bonds, so a formally empty shell has one too.", "What a shell has below the lowest energy that is counted, as in the 2s bands of N, O and F, is left out, so its count can be short.", "Energies are from the Fermi level, and states are counted down to −12 eV. A shell may have gaps between its marks, so its centre is a mean and needn't be a level. Weight in a distant band can pull a mark far out, and the centre too.", "Densities of states are of both spins, and are converged to about 5%, except beside narrow peaks and in dips. Those at the Fermi level are averaged over about 0.1 eV, so beside a steep edge they take in its tail.", "The rest of the states lies in shells that aren't named, such as most elements' outer s, or in no orbital, as between the atoms. Most metals' empty p shells aren't projected on, so their neighbours' counts and shares take in part of that weight.", "The remaining notes are on the crystal's structure and ground state.", "r²SCAN can give a metal moments that are too large, or that the real one lacks, and can choose the wrong order."], "caution": "The crystal's structure or ground state is in some doubt; see the notes after the results.", "structure": {"cell": {"a": 12.614, "b": 8.994, "c": 9.044}, "sites": [["Zr", "8d", 0.1184, 0.25, 0.0331], ["P", "4c", 0, 0.5316, 0.25], ["P", "8d", 0.1434, 0.1116, 0.3914], ["O", "8d", 0.0361, 0.1739, 0.4386], ["O", "8d", 0.0658, 0.3702, 0.8522], ["O", "8d", 0.0751, 0.434, 0.1591], ["O", "8d", 0.1431, 0.0573, 0.9129], ["O", "8d", 0.163, 0.1473, 0.2284], ["O", "8d", 0.2307, 0.1795, 0.4873]], "relaxed_in": "r²SCAN", "starting_structure": "a calculated one from the Materials Project"}, "values": {"filled_shells": {"Zr 4d": {"electrons_per_atom": 1.7, "centre_eV": -3.9, "lower_mark_eV": -7.4, "upper_mark_eV": -1.2}, "P 3p": {"electrons_per_atom": 1.0, "centre_eV": -4.96, "lower_mark_eV": -6.0, "upper_mark_eV": -2.3}, "O 2p": {"electrons_per_atom": 4.9, "centre_eV": -2.68, "lower_mark_eV": -6.1, "upper_mark_eV": -0.4}}, "states_at_the_fermi_level_per_eV_per_atom": 0.44, "mean_states_per_eV_per_atom_in_ranges_from_the_fermi_level": {"−1.5 to 0 eV": 0.67, "−0.3 to 0 eV": 0.68, "0 to 0.3 eV": 0.2, "0 to 1.5 eV": 0.04}, "shares_at_the_fermi_level_percent": {"O 2p": 99, "the rest": 1}, "states_at_the_fermi_level_per_eV_per_atom_of_its_element": {"Zr 4d": 0.017, "P 3p": 0.003, "O 2p": 0.61}}, "ground_state": {"method": "r²SCAN", "program": "our DFT code", "energy_above_hull_meV_per_atom": 62, "magnetic_order": "ferromagnetic", "kind_of_order_is_decided_in_this_method": false}, "notes_on_the_results": {"notes": ["Within 1.5 eV of the Fermi level the density of states, per eV and atom and averaged over about 0.1 eV, is highest (1.07) at −0.35 eV. It stays above half of that from −1.13 to −0.12 eV. Within 1.5 eV of the Fermi level it is lowest (0.000) at the upper end of that range.", "The remaining notes are on the crystal's structure and ground state.", "The crystal's relaxation began in space group P2_1/c with 68 atoms in the primitive cell, and ended within 0.03 Å of the higher symmetry of space group Pbcn.", "The magnetic order is undecided, since the lowest states are too close to rank with confidence.", "The ground state's Fermi level lies about 0.2 eV below a gap of about 5.1 eV, with 4 holes between them for every 68 atoms. The crystal's carriers and moments are those of holes in its anions' p bands. A functional without exact exchange spreads such holes too far, and so can a hybrid on the same symmetric structure. A real crystal would probably trap them, on single anions or in bonds between two, and not be a magnetic metal."]}, "run_times": {"this_property": ["Our DFT code, r²SCAN single point with density of states (68 atoms, 48 k-points, 384-point k-mesh for the density of states, spin-polarised): 22 min on 16 vCPUs (AMD EPYC)."]}}